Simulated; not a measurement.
{"formula": "CrPuS3", "space_group": "Pnma", "property": "band gap", "method": {"name": "HSE06, without phonons or spin–orbit coupling", "program": "dft", "known_error": "We have no test on such magnets, and in our tests on four magnetic dioxides of actinides HSE06 missed the measured gap by 0.3 eV on average."}, "notes": ["HSE06 can open a false gap in a magnetic chalcogenide, pnictide or intermetallic compound of V, Cr, Fe, Co or Ni that is really a metal, or make a real gap far too wide: in one of our tests three times the measured one.", "HSE06 with spin–orbit coupling isn't set up here for magnets.", "Spin–orbit coupling, which is left out, splits a partly filled f shell, and may change this gap markedly.", "The remaining notes are on the crystal's structure and ground state.", "A partly filled 5f shell has several states in r²SCAN, and a calculation can end in one that is up to 0.1 eV per atom above the lowest, with another gap and another ranking of the magnetic orders.", "r²SCAN puts the filled 5f levels of plutonium too high and the empty ones too low, which can close a gap, and then makes its magnetic order unreliable.", "r²SCAN can give a metal moments that are too large, or that the real one lacks, and can choose the wrong order."], "caution": "The crystal's structure or ground state is in some doubt; see the notes after the results.", "structure": {"cell": {"a": 7.645, "b": 3.743, "c": 13.045}, "sites": [["Cr", "4c", 0.1545, 0.25, 0.0529], ["Pu", "4c", 0.4069, 0.25, 0.8298], ["S", "4c", 0.0197, 0.25, 0.8886], ["S", "4c", 0.1604, 0.25, 0.4968], ["S", "4c", 0.3055, 0.25, 0.2114]], "relaxed_in": "r²SCAN", "starting_structure": "a guess, made by putting other elements into another crystal's structure, and relaxing or resizing it with learned potentials"}, "values": {"band_gap_eV": 0.79, "gap_type": "direct", "valence_top_at": "Γ", "conduction_bottom_at": "Γ", "least_direct_gap_eV": 0.79, "band_gap_with_spin_orbit_eV": null}, "ground_state": {"method": "r²SCAN", "program": "dft", "energy_above_hull_meV_per_atom": 2, "band_gap_eV": 0.0, "band_gap_with_spin_orbit_eV": 0.0, "magnetic_order": "ferrimagnetic", "kind_of_order_is_decided_in_this_method": false}, "notes_on_the_results": {"notes": ["Both edges belong to the majority spin.", "The structure was relaxed as a metal's, since r²SCAN leaves it no gap.", "The remaining notes are on the crystal's structure and ground state.", "The ground state's moments on plutonium are the spins alone, without the orbital moments that spin–orbit coupling brings. The real moments on plutonium, and their order, may be quite different, or they may vanish.", "The magnetic order is undecided, since the lowest states are too close to rank with confidence.", "The ground state's bands, in r²SCAN, touch or overlap only slightly, and that functional can close a real gap.", "Spin–orbit coupling takes the ground state's density of states at the Fermi level from 0.08 to 0.29 per eV per atom."]}, "run_times": {"this_property": ["HSE06 single point with band energies, 2 runs (20 atoms, 42 k-points, spin-polarised): 41 min (bands at 5 k-points) and 44 min (bands at 8 k-points) on 16 vCPUs (Intel Xeon).", "HSE06 single point with band energies (20 atoms, 42 k-points, bands at 8 k-points, spin-polarised): 43 min on 32 vCPUs (Intel Xeon).", "PBEsol+U single point, 6 runs (20 atoms, 8 k-points, spin-polarised): 52 s to 1.9 min each on 4 vCPUs (Intel Xeon), summing to 6.9 min.", "PBEsol+U search for the lowest filling of the orbitals (20 atoms, 8 k-points, spin-polarised, light settings): 12 min on 4 vCPUs (Intel Xeon).", "Together these used 47 vCPU-hours."]}}